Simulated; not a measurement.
{"formula": "C16H18Cu4I4N6", "space_group": "P-1", "property": "relaxed structure and formation energy", "method": {"name": "r²SCAN+rVV10", "program": "dft", "known_error": "On molecular and organic crystals with hydrogen in our tests, none with a Hubbard U, it put 14 formation energies 0.1 eV per atom below their measured enthalpies, and made volumes 5% too small, on average. Its competing phases and elements may have used any of our builds. Put on one zero, their energies agreed within 0.13 meV per atom in nine of ten, but about one magnetic run in fifty ended in another state."}, "notes": ["The values with spin–orbit coupling rest on a further run, with no atom moved. All the others leave it out.", "The hull is built from a list of measured and predicted phases of these elements, in the same method. Most of those were relaxed by a learned potential and then loosely by DFT, which in a few left the potential's cell as it was.", "In our tests the cohesive energies of 22 transition metals missed by 0.4 eV per atom on average, and a compound carries its elements' errors in proportion.", "The formation energy leaves out zero-point energy, which matters with so much hydrogen.", "An organic compound can lie far above the hull and still keep, since its bonds change only over high barriers.", "The groups are judged by their atoms' distances, and leave out bonds to metals.", "A label such as Cu1 counts that element's sites, in the structure's order.", "The formation energy is relative to fcc Cu, graphite, N₂ molecules, H₂ molecules and solid I₂.", "Our list of phases has no other structure of this formula, so none was compared.", "r²SCAN binds monovalent Cu in halides too weakly against divalent Cu and the metal, by 0.3 to 0.5 eV for each Cu atom in our tests against measurement. So it makes the real CuCl, CuBr and CuI unstable, and halides with less Cu too stable.", "r²SCAN+rVV10 puts Cu's and Ag's filled d levels too high, so such a compound's gap is typically 0.6 to 1.1 eV too narrow, and can close."], "structure": {"cell": {"a": 7.651, "b": 7.549, "c": 11.117, "alpha": 104.32, "beta": 104.78, "gamma": 96.83}, "sites": [["Cu", "2i", 0.0096, 0.4228, 0.0908], ["Cu", "2i", 0.1345, 0.7925, 0.209], ["C", "2i", 0.1565, 0.1192, 0.4471], ["C", "2i", 0.1765, 0.2811, 0.5537], ["C", "2i", 0.2189, 0.7431, 0.7435], ["C", "2i", 0.2787, 0.8704, 0.6678], ["C", "2i", 0.2931, 0.8353, 0.8856], ["C", "2i", 0.4353, 0.9891, 0.1473], ["C", "2i", 0.464, 0.9605, 0.9334], ["C", "2i", 0.4877, 0.9317, 0.7088], ["N", "2i", 0.1405, 0.9913, 0.36], ["N", "2i", 0.2017, 0.7955, 0.9649], ["N", "2i", 0.2742, 0.8722, 0.0969], ["H", "2i", 0.0693, 0.7004, 0.7168], ["H", "2i", 0.1644, 0.4011, 0.5157], ["H", "2i", 0.0717, 0.2619, 0.6027], ["H", "2i", 0.2158, 0.9933, 0.6853], ["H", "2i", 0.2305, 0.7985, 0.5638], ["H", "2i", 0.275, 0.6153, 0.7239], ["H", "2i", 0.3133, 0.3078, 0.6236], ["H", "2i", 0.4488, 0.1882, 0.3216], ["H", "2i", 0.4715, 0.9655, 0.338], ["I", "2i", 0.2128, 0.3296, 0.9268], ["I", "2i", 0.2804, 0.5415, 0.3122]], "relaxed_in": "r²SCAN+rVV10", "before_relaxation": {"source": "a measured one from the Crystallography Open Database", "space_group": "P-1", "cell": {"a": 7.68, "b": 7.713, "c": 11.315, "alpha": 104.41, "beta": 104.17, "gamma": 96.14}, "sites": [["Cu", "2i", 0.0138, 0.4145, 0.0896], ["Cu", "2i", 0.1294, 0.7926, 0.2097], ["C", "2i", 0.1563, 0.1215, 0.4482], ["C", "2i", 0.1819, 0.2835, 0.5548], ["C", "2i", 0.2327, 0.738, 0.7499], ["C", "2i", 0.2896, 0.8629, 0.6754], ["C", "2i", 0.3023, 0.8328, 0.8897], ["C", "2i", 0.4306, 0.9916, 0.144], ["C", "2i", 0.4675, 0.9596, 0.9355], ["C", "2i", 0.496, 0.9265, 0.7145], ["N", "2i", 0.1372, 0.9984, 0.363], ["N", "2i", 0.2075, 0.7942, 0.9668], ["N", "2i", 0.2772, 0.8748, 0.0969], ["H", "2i", 0.1021, 0.7055, 0.7258], ["H", "2i", 0.123, 0.3714, 0.5209], ["H", "2i", 0.1353, 0.2568, 0.6209], ["H", "2i", 0.2313, 0.9673, 0.6893], ["H", "2i", 0.2484, 0.7995, 0.5862], ["H", "2i", 0.282, 0.6285, 0.7309], ["H", "2i", 0.3103, 0.3323, 0.5846], ["H", "2i", 0.4465, 0.1752, 0.312], ["H", "2i", 0.4753, 0.9848, 0.3274], ["I", "2i", 0.2107, 0.3286, 0.9262], ["I", "2i", 0.2691, 0.5423, 0.3096]]}}, "values": {"formation_energy_eV_per_atom": -0.045, "energy_above_hull_meV_per_atom": 229, "cohesive_energy_eV_per_atom": 4.56, "band_gap_eV": 1.0, "gap_is_direct": true, "least_direct_gap_eV": 1.0, "density_g_per_cm3": 2.97, "volume_Å3_per_atom": 12.29, "magnetic_order": "none", "formation_energy_with_spin_orbit_eV_per_atom": -0.043, "band_gap_with_spin_orbit_eV": 0.95, "least_direct_gap_with_spin_orbit_eV": 0.98, "covalent_groups_of_non_metals_per_formula_unit": {"C2H3N": 2, "C12H12N4": 1}, "dimensions_of_bonding": 1, "is_polar": false, "nearest_neighbours_Å": {"C–H": 1.09, "C–N": 1.15, "C–C": 1.39, "Cu–N": 1.94, "Cu–I": 2.62}, "neighbours": {"Cu1": "1 N at 2.02 Å, 2 Cu at 2.55 and 2.71 Å and 3 I (1 at 2.65, 1 at 2.68 and 1 at 2.70 Å) [CuNI₃ tetrahedron, angles 93 to 128°]", "Cu2": "2 N at 1.94 and 1.99 Å (114° apart), 2 I at 2.62 and 2.66 Å and 1 Cu at 2.71 Å [CuN₂I₂ tetrahedron, angles 103 to 114°]", "C1": "1 N at 1.15 Å and 1 C at 1.44 Å (N–C–C 179°)", "C2": "3 H at 1.09 Å and 1 C at 1.44 Å", "C3, C4 and C8": "2 H at 1.09 to 1.10 Å (107 to 108° apart) and 2 C at 1.49 to 1.53 Å (C–C–C 111 to 112°)", "C5 and C6": "1 N at 1.32 to 1.33 Å and 2 C at 1.41 to 1.49 Å", "C7": "3 C (1 at 1.39 and 2 at 1.41 Å)", "N1": "1 C at 1.15 Å and 1 Cu at 1.94 Å (C–N–Cu 174°)", "N2 and N3": "1 C at 1.32 to 1.33 Å, 1 N at 1.37 Å (C–N–N 120 to 121°) and 1 Cu at 1.99 to 2.02 Å", "H1, H2, H3, H4, H5, H6, H7, H8 and H9": "1 C at 1.09 to 1.10 Å", "I1": "3 Cu (1 at 2.62, 1 at 2.68 and 1 at 2.70 Å)", "I2": "2 Cu at 2.65 and 2.66 Å (61° apart)"}, "shortest_distances_of_other_pairs_Å": {"Cu–C": 2.91}, "lowest_mixture_of_other_formulas": [{"formula": "NH4I", "space_group": "P4/nmm", "share_of_atoms": 0.5, "formation_energy_eV_per_atom": -0.499, "structure_is_from": "the Materials Project"}, {"formula": "C", "share_of_atoms": 0.312}, {"formula": "C3H6N6", "space_group": "P2_1/c", "share_of_atoms": 0.104, "formation_energy_eV_per_atom": -0.23}, {"formula": "Cu", "share_of_atoms": 0.083}], "energy_above_that_mixture_meV_per_atom": 229}, "measured": ["Measured at 223 K: a = 7.680 Å, b = 7.713 Å, c = 11.315 Å, α = 104.41°, β = 104.17° and γ = 96.14° (Solntsev et al., Dalton transactions, 2004; COD 7013946). The relaxed volume is 4.7% smaller. In the measured cell, the relaxed fractional coordinates put every atom but H within 0.14 Å of its measured place, and every H within 0.52 Å. A measured place of H is often rough, above all where it was found with X-rays, which hardly see H and put it too near the atom that it is bonded to.", "Measured: volume 12.90 Å³/atom (223 K, diffraction)."], "notes_on_the_results": {"notes": ["DFT reaches this structure both by itself and after a learned potential has taken the relaxation's first steps. No distortion of lower symmetry was looked for, except any that an order of spins or orbitals brings, so the crystal may be unstable against one.", "Through its 1 N and 3 I, Cu1 shares edges with 2 Cu, and a corner with 1 Cu (Cu–I–Cu 73°). Through its 2 N and 2 I, Cu2 shares an edge with 1 Cu, and a corner with 1 Cu (Cu–I–Cu 73°). That count leaves out C.", "The strongest bonds, judged by their lengths, form chains, and the shortest contact between those is H–H at 2.35 Å. Between atoms other than H it is C–C at 3.27 Å.", "No moments survive from a start with parallel spins.", "The band gap is direct, at the zone-boundary point k = (0.5, 0, 0). Here k is in the reciprocal axes of the conventional cell."]}, "run_times": {"relaxation_and_ground_state": ["The learned potential PET-MAD, first guess at the structure, which DFT may not use (48 atoms): 28 s on 4 vCPUs (AMD EPYC).", "r²SCAN+rVV10 single point, 3 runs (48 atoms): from 8 s (12 k-points) to 27 s (18 k-points, spin-polarised) on 16 vCPUs, summing to 53 s.", "r²SCAN+rVV10 relaxation, 4 runs (48 atoms): from 18 s (18 k-points, 4 steps) to 36 s (18 k-points, 11 steps) on 16 vCPUs (AMD EPYC), summing to 1.9 min.", "r²SCAN+rVV10 single point with band energies, 2 runs (48 atoms, 18 k-points): 22 s (bands at 30 k-points) and 27 s (bands at 82 k-points) on 16 vCPUs (AMD EPYC).", "r²SCAN+rVV10+SOC single point with band energies (48 atoms, 12 k-points, bands at 14 k-points): 28 s on 16 vCPUs (AMD EPYC).", "Together these used 67 vCPU-minutes."]}}